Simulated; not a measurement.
{"material": "amorphous Hf₀.₈Mg₀.₂O₁.₈ on 4H-SiC", "family": "amorphous insulators on GaN and silicon carbide", "design": {"channel": "4H-SiC", "host": "Hf", "guest": "Mg", "share": 0.2, "nitrogen": 0}, "what": "one cell of amorphous Hf₀.₈Mg₀.₂O₁.₈", "formula": "Hf28Mg7O63", "method": "Quenched from the melt with the learned potential PET-MAD, which also gave the vibrations, and relaxed with its cell in r²SCAN (our DFT code). The gap with vibrations is from one snapshot, so its difference from the gap at rest is noisy. A gap is at Γ. It passes over one filled level for every 20 anions, and up to as many empty ones that are spread over fewer than ten atoms. The optical permittivity is from r²SCAN in VASP.", "check_against_measurements": {"summary": "Barriers for holes were compared with 18 photoemission values from three groups, mostly of simple oxides on GaN. A change of insulator within one group's values was 0.63 eV off, against 1.03 eV for predicting no change, but among the metal oxides alone it was hardly better than predicting no change. Barriers for electrons failed the same check (1.6 eV off, no better than no change), and oxynitrides, the interface's own dipole and the other properties are unchecked.", "properties": {"barrier for holes": {"bar": "missed, with an error in a change of 0.63 eV, where 0.5 was allowed and predicting no change gives 1.03", "least_change_taken_as_resolved": "0.65 eV"}}, "failed": {"barrier for electrons": "an error in a change of 1.63 eV, against a bar of 0.50 and 1.60 for predicting no change"}}, "known_limit": "Against 12 measured cases on GaN and SiC, ten of this method's conduction edges were within about 0.8 eV, as often high as low. MgO's was about 3 eV too low, and that of an oxide of Al and Ti 1.5 eV too high. So a change in the barrier for electrons between insulators was no better than predicting none.", "caveats": ["By our own rule, a cell is partly crystallised if its cations' strongest Bragg peak is over half a perfect crystal's. Glassy ones have 0.15 to 0.4 of it, and some lie between.", "The hybrid's gaps of these glasses can miss those of real films by about 2 eV either way. Silica's is 9.9 eV against a measured 8.9 (Afanas'ev and Stesmans, 2000), and MgO's barriers on GaN are 2.3 eV for holes and 0.1 for electrons, against a measured 1.2 and 2.8 (Supardan and colleagues, 2019)."], "quench_ps": 14.1, "partly_crystallised": false, "density_g_cm3": 8.038, "optical_permittivity_zz": 3.842, "gap_ev": {"r2scan": 4.536, "hse06": 5.593, "dielectric_dependent_pbe0": 6.434, "dielectric_dependent_pbe0_with_vibrations": 6.142}, "cations": {"Hf": {"anions_around": 6.143, "median_bond_angstrom": 2.081}, "Mg": {"anions_around": 5.0, "median_bond_angstrom": 2.05}}, "largest_force_left_ev_angstrom": 0.046, "structure_from_learned_potential": {"lattice_angstrom": [[10.883, 0.0, 0.0], [0.0, 10.883, 0.0], [0.0, 0.0, 10.883]], "sites_fractional": [["Hf", 0.1328, 0.4379, 0.2477], ["Hf", 0.0432, 0.8808, 0.3211], ["Hf", 0.5183, 0.5089, 0.211], ["Mg", 0.94, 0.4066, 0.459], ["Hf", 0.3202, 0.6931, 0.3521], ["O", 0.598, 0.5449, 0.569], ["O", 0.8937, 0.2241, 0.9018], ["Hf", 0.9414, 0.0189, 0.9029], ["O", 0.2627, 0.607, 0.7194], ["O", 0.0015, 0.2951, 0.3156], ["O", 0.5543, 0.073, 0.1973], ["O", 0.1465, 0.8656, 0.1641], ["O", 0.2167, 0.2193, 0.7923], ["Hf", 0.135, 0.2011, 0.4373], ["O", 0.6797, 0.7916, 0.9977], ["O", 0.202, 0.7701, 0.9565], ["O", 0.3921, 0.4477, 0.6135], ["O", 0.6847, 0.8293, 0.2489], ["Mg", 0.9327, 0.9268, 0.64], ["O", 0.5104, 0.2798, 0.7813], ["Mg", 0.8428, 0.5916, 0.2616], ["O", 0.1534, 0.7576, 0.4036], ["Hf", 0.7614, 0.6196, 0.5788], ["O", 0.3556, 0.355, 0.0792], ["Hf", 0.4458, 0.6246, 0.6581], ["O", 0.5665, 0.2895, 0.5092], ["Hf", 0.2255, 0.3987, 0.711], ["Hf", 0.5119, 0.8865, 0.2223], ["O", 0.6158, 0.0388, 0.8884], ["O", 0.9557, 0.8489, 0.9905], ["O", 0.0003, 0.0945, 0.7231], ["O", 0.7353, 0.2194, 0.7034], ["O", 0.3832, 0.5146, 0.3626], ["O", 0.5416, 0.5431, 0.0283], ["O", 0.5107, 0.9708, 0.6686], ["Hf", 0.8986, 0.154, 0.2444], ["Hf", 0.7564, 0.9024, 0.4193], ["O", 0.089, 0.3233, 0.0728], ["O", 0.1198, 0.0581, 0.9442], ["O", 0.3635, 0.8866, 0.335], ["Hf", 0.4951, 0.9047, 0.8734], ["O", 0.5039, 0.3167, 0.2822], ["O", 0.0405, 0.4025, 0.7636], ["O", 0.7711, 0.6623, 0.7576], ["Hf", 0.2467, 0.9431, 0.028], ["Hf", 0.4802, 0.391, 0.9277], ["Hf", 0.6618, 0.6311, 0.9033], ["Hf", 0.2287, 0.2567, 0.9806], ["O", 0.2452, 0.2863, 0.5607], ["O", 0.8739, 0.9634, 0.2699], ["Hf", 0.186, 0.0444, 0.7397], ["O", 0.3215, 0.9599, 0.8418], ["O", 0.0998, 0.4958, 0.4155], ["O", 0.2978, 0.4103, 0.8746], ["O", 0.5151, 0.7364, 0.801], ["O", 0.5598, 0.5082, 0.7946], ["Hf", 0.127, 0.7085, 0.7906], ["Hf", 0.8113, 0.8626, 0.1087], ["O", 0.6913, 0.7698, 0.5156], ["O", 0.8145, 0.4307, 0.6487], ["O", 0.7847, 0.0138, 0.5605], ["O", 0.7676, 0.1681, 0.3596], ["O", 0.0032, 0.649, 0.6641], ["O", 0.0715, 0.0634, 0.331], ["Hf", 0.9193, 0.269, 0.7135], ["Mg", 0.034, 0.6538, 0.4887], ["Hf", 0.4053, 0.9646, 0.5057], ["O", 0.0826, 0.8833, 0.7459], ["O", 0.9372, 0.8409, 0.4742], ["O", 0.8733, 0.5734, 0.4371], ["O", 0.3942, 0.7451, 0.5259], ["O", 0.2424, 0.3005, 0.3225], ["O", 0.8316, 0.0441, 0.058], ["O", 0.996, 0.2589, 0.5452], ["O", 0.9341, 0.7456, 0.2081], ["O", 0.3106, 0.1161, 0.0697], ["O", 0.6811, 0.531, 0.2534], ["Hf", 0.6793, 0.0463, 0.7077], ["Hf", 0.3893, 0.3445, 0.4487], ["Hf", 0.9137, 0.3828, 0.0241], ["Mg", 0.9135, 0.5454, 0.7877], ["O", 0.1989, 0.6071, 0.1951], ["O", 0.4614, 0.6963, 0.2299], ["O", 0.4063, 0.137, 0.4341], ["O", 0.4309, 0.8911, 0.0504], ["O", 0.8199, 0.2758, 0.1292], ["O", 0.8173, 0.95, 0.7856], ["Hf", 0.0754, 0.6952, 0.0795], ["Hf", 0.5847, 0.1641, 0.3606], ["O", 0.034, 0.6087, 0.9181], ["Hf", 0.6159, 0.3684, 0.666], ["O", 0.8002, 0.4972, 0.9352], ["Mg", 0.451, 0.211, 0.1361], ["Mg", 0.706, 0.1657, 0.0012], ["O", 0.578, 0.2784, 0.026], ["O", 0.2324, 0.0255, 0.5629], ["O", 0.972, 0.5118, 0.1558], ["O", 0.577, 0.9751, 0.4127]]}, "structure_after_r2scan": {"lattice_angstrom": [[10.814, 0.15, -0.05], [0.15, 10.732, -0.163], [-0.05, -0.163, 10.998]], "sites_fractional": [["Hf", 0.1397, 0.4224, 0.2309], ["Hf", 0.0434, 0.8881, 0.318], ["Hf", 0.5297, 0.5029, 0.2024], ["Mg", 0.9834, 0.4076, 0.4566], ["Hf", 0.3104, 0.6865, 0.3329], ["O", 0.6136, 0.5516, 0.5704], ["O", 0.9019, 0.2385, 0.8918], ["Hf", 0.9281, 0.0388, 0.9106], ["O", 0.2655, 0.6011, 0.7203], ["O", 0.9852, 0.3199, 0.2997], ["O", 0.5458, 0.0764, 0.1955], ["O", 0.1484, 0.8651, 0.1633], ["O", 0.2127, 0.2151, 0.7892], ["Hf", 0.1808, 0.1676, 0.4488], ["O", 0.6687, 0.8008, 0.9944], ["O", 0.1986, 0.7655, 0.9515], ["O", 0.4101, 0.444, 0.6227], ["O", 0.6869, 0.8333, 0.2452], ["Mg", 0.918, 0.9331, 0.647], ["O", 0.5623, 0.2596, 0.7792], ["Mg", 0.856, 0.5898, 0.264], ["O", 0.1559, 0.7679, 0.4055], ["Hf", 0.784, 0.6257, 0.5789], ["O", 0.2815, 0.3675, 0.1135], ["Hf", 0.4546, 0.626, 0.6541], ["O", 0.5637, 0.286, 0.5108], ["Hf", 0.2383, 0.3986, 0.7174], ["Hf", 0.5094, 0.8787, 0.2232], ["O", 0.5993, 0.0485, 0.9037], ["O", 0.9533, 0.8581, 0.9919], ["O", 0.9992, 0.0882, 0.7224], ["O", 0.7619, 0.2227, 0.6696], ["O", 0.3995, 0.5228, 0.3675], ["O", 0.5405, 0.5369, 0.0193], ["O", 0.5094, 0.9769, 0.6728], ["Hf", 0.8945, 0.1672, 0.2503], ["Hf", 0.7602, 0.9107, 0.4189], ["O", 0.0591, 0.2881, 0.0744], ["O", 0.1164, 0.0546, 0.9373], ["O", 0.3624, 0.8781, 0.3343], ["Hf", 0.4989, 0.9013, 0.8847], ["O", 0.5018, 0.3192, 0.2899], ["O", 0.0551, 0.4117, 0.7476], ["O", 0.7702, 0.6688, 0.7606], ["Hf", 0.2416, 0.9373, 0.026], ["Hf", 0.4959, 0.3828, 0.9113], ["Hf", 0.6616, 0.633, 0.9004], ["Hf", 0.2102, 0.2494, 0.9809], ["O", 0.2495, 0.302, 0.562], ["O", 0.875, 0.9702, 0.2657], ["Hf", 0.1844, 0.0334, 0.7444], ["O", 0.3219, 0.951, 0.8454], ["O", 0.1332, 0.504, 0.4033], ["O", 0.3164, 0.3902, 0.8848], ["O", 0.5145, 0.7323, 0.8001], ["O", 0.5733, 0.5008, 0.7893], ["Hf", 0.1223, 0.7032, 0.7869], ["Hf", 0.8102, 0.8688, 0.1075], ["O", 0.708, 0.76, 0.49], ["O", 0.8269, 0.4374, 0.6474], ["O", 0.7527, 0.0028, 0.5754], ["O", 0.7606, 0.1593, 0.3648], ["O", 0.9908, 0.6508, 0.6566], ["O", 0.0738, 0.073, 0.3268], ["Hf", 0.939, 0.2673, 0.6987], ["Mg", 0.0489, 0.6564, 0.4862], ["Hf", 0.4127, 0.9468, 0.5122], ["O", 0.085, 0.8743, 0.7339], ["O", 0.9411, 0.862, 0.4742], ["O", 0.8931, 0.5687, 0.4356], ["O", 0.3971, 0.7528, 0.5343], ["O", 0.248, 0.2851, 0.3268], ["O", 0.8161, 0.0525, 0.0611], ["O", 0.0216, 0.2449, 0.5347], ["O", 0.9358, 0.748, 0.206], ["O", 0.3003, 0.1173, 0.0684], ["O", 0.695, 0.5274, 0.2337], ["Hf", 0.6613, 0.0774, 0.7254], ["Hf", 0.3902, 0.3578, 0.4505], ["Hf", 0.8919, 0.3742, 0.0334], ["Mg", 0.9121, 0.5422, 0.7904], ["O", 0.2016, 0.611, 0.1913], ["O", 0.465, 0.6894, 0.221], ["O", 0.3918, 0.133, 0.434], ["O", 0.4256, 0.8883, 0.0541], ["O", 0.7901, 0.2741, 0.1336], ["O", 0.8061, 0.9732, 0.7965], ["Hf", 0.0731, 0.6929, 0.0755], ["Hf", 0.5772, 0.1587, 0.3658], ["O", 0.0289, 0.6114, 0.9118], ["Hf", 0.64, 0.3743, 0.6532], ["O", 0.7968, 0.4972, 0.933], ["Mg", 0.4005, 0.228, 0.1689], ["Mg", 0.6489, 0.1476, 0.0579], ["O", 0.5311, 0.2873, 0.0531], ["O", 0.2377, 0.0214, 0.5671], ["O", 0.9812, 0.5151, 0.1387], ["O", 0.5695, 0.9701, 0.4082]]}, "run_times": ["r²SCAN and HSE06 on the channel's crystal in our DFT code (8 atoms): 8 s on 16 vCPUs (Intel Xeon).", "melt, quench and vibrations of the glass with PET-MAD, 6 runs (98 atoms): 1,162 to 2,651 s each on 4 vCPUs (AMD EPYC, Intel Xeon).", "r²SCAN relaxation of the glass in our DFT code, 6 runs (98 atoms): 187 to 298 s each on 16 vCPUs (AMD EPYC).", "levels of the glass in our DFT code, once with HSE06 and twice with dielectric-dependent PBE0, 6 runs (98 atoms): 358 to 426 s each on 16 vCPUs (AMD EPYC).", "melt and quench of the insulator on the channel with PET-MAD, 10 runs (278 atoms): 808 to 1,559 s each on 16 vCPUs (AMD EPYC, Intel Xeon).", "r²SCAN relaxation of the stack in our DFT code, 10 runs (374 atoms): 238 to 761 s each on 16 vCPUs (AMD EPYC, Intel Xeon)."]}